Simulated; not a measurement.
{"formula": "Sc5S6", "space_group": "C2/m", "property": "dilute substitutional solute", "of": {"solute": "La", "on_the_site_of": "Sc"}, "method": {"name": "r²SCAN supercell, relaxed in a fixed cell and corrected for its strain", "program": "dft", "known_error": "In pure non-magnetic metals, plain r²SCAN missed 22 measured heats of solution by 0.13 eV on average and up to 0.5, 32 changes of volume by 0.6 Å³ and up to 3.8, with transition metals' the worst, and 18 bindings with a vacancy by 0.07 eV and up to 0.2, and all three heats at saturation were 0.3 to 0.7 eV too high; no compound was checked."}, "notes": ["One atom of La took the place of one of Sc in a supercell of 55 atoms that repeats every 10.4 Å, and the atoms were relaxed in the fixed cell. Each of three unlike sites was calculated.", "An element's sites are numbered in the order in which the structure lists them."], "structure": {"cell": {"a": 6.364, "b": 11.001, "c": 6.349, "beta": 109.54}, "sites": [["Sc", "2a", 0, 0, 0], ["Sc", "4g", 0, 0.3371, 0], ["Sc", "4h", 0, 0.1655, 0.5], ["S", "4i", 0.2494, 0, 0.7471], ["S", "8j", 0.2488, 0.1674, 0.2485]], "relaxed_in": "r²SCAN", "starting_structure": "a calculated one from the Alexandria database"}, "values": {"replaces": "Sc", "site": ["Sc", "4h", 0, 0.1655, 0.5], "heat_of_solution_from_its_element_eV": -1.79, "chemical_potential_of_the_replaced_atom_for_that_heat_from_its_element_eV": -2.12, "heat_of_solution_at_saturation_eV": 0.9, "change_of_volume_Å3_per_solute_atom": 18.7}, "ground_state": {"method": "r²SCAN", "program": "dft", "energy_above_hull_meV_per_atom": 0, "magnetic_order": "none"}, "notes_on_the_results": {"notes": ["Its heat of solution on Sc3 is −1.79 eV, counted from double hcp La (space group P6_3/mmc), so dissolving it gives off heat. That is for the growth of the host that favours the solute most, with a chemical potential, counted from the element at 0 K, of −2.12 eV for Sc, in equilibrium with solid Sc₃S₄ (structure by analogy). The heat would be −1.67 eV on Sc1 and −1.58 eV on Sc2. At saturation the heat on Sc3 is 0.90 eV, with chemical potentials, counted from the elements at 0 K, of −2.03 eV for La and −1.46 eV for Sc, in equilibrium with solid LaS from the Materials Project and solid La₂S₃ from the Materials Project. The higher the heat at saturation, the less dissolves there. The other elements' sites weren't calculated, and may be cheaper.", "With the La on Sc3, relaxing moves the nearest atoms: 6 S by 0.16 Å outwards on average. The La stays on the site, and as nearest neighbours has 6 S at 2.73 to 2.76 Å. By the cell's stress and the host's bulk modulus, each atom of La would swell the crystal by 18.7 Å³, or 98% of a mean atom's volume. For the fixed cell's strain, 0.07 eV has been taken off its energy there. For a large misfit, larger cells changed the heats by up to 0.2 eV in our three tests, and may change them by more. This state has no moments, and no run started with one on the solute.", "On Sc1 the La would change the volume by +16.0 Å³, and has 6 S at 2.75 to 2.83 Å. On Sc2 it would change the volume by +16.7 Å³, and has 6 S at 2.72 to 2.82 Å.", "No site between the atoms was calculated. Each cell was relaxed again after the La had been pushed 0.3 Å off its place, so that no symmetry could hold it. That gained no more than 0.02 eV. A lower form may still have been missed. Zero-point motion and the entropy of vibrations are left out."]}, "run_times": {"this_property": ["Choice of a supercell: 3 s on 16 vCPUs (AMD EPYC).", "r²SCAN single point, 9 runs: from 17 s (11 atoms, 720 k-points) to 3.5 min (55 atoms, 144 k-points) on 16 vCPUs, summing to 11 min.", "r²SCAN relaxation in a fixed cell, 9 runs (55 atoms, 18 k-points): from 42 s (5 steps) to 81 s (4 steps) on 16 vCPUs (Intel Xeon), summing to 7.9 min.", "Together these used 5.1 vCPU-hours.", "Its runs, timed or not, include those on the perfect crystal, but not any shared ones behind its elements' energies and its competing phases."]}}